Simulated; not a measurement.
{"formula": "MgCdTe2", "space_group": "Pmn2_1", "property": "point defect", "of": {"defect": "Mg on Cd's site"}, "method": {"name": "HSE06 supercell at one k-point, with the atoms held where r²SCAN+rVV10 left them after a search in PBEsol, and corrected for its size", "program": "VASP 6.6.1, with our DFT code for the band gap and the permittivities, and pydefect 0.10.1 for the correction"}, "notes": ["Charges from +2 to −2 were calculated, in a supercell of 48 atoms whose images lie 10.9 Å apart. There, at one mean-value k-point, away from Γ, VASP relaxed 14 defect structures with PBEsol, and then, with r²SCAN+rVV10, the best at each charge that the defect held. A relaxation stops, often at its first step in the second functional, once it is predicted to gain under 4 meV more in the first or 8 meV in the second, and that gain is counted. One that runs out of steps may have up to 50 meV left. The size correction (after Kumagai and Oba) uses a static permittivity of 8.4 to 8.8 by axis.", "An electron that might trap itself beside it wasn't sought. Only the nearest neighbours are listed, so longer bonds may be left out.", "The remaining notes are on the crystal's structure and ground state.", "The gap in r²SCAN+rVV10 is typically 20 to 30% too narrow, by our tests.", "With spin–orbit coupling a gap in r²SCAN+rVV10 is usually too narrow, so it needn't be nearer the real one than the gap without."], "caution": "Some of these results are doubtful; see the notes after them.", "structure": {"cell": {"a": 4.587, "b": 7.908, "c": 7.498}, "sites": [["Mg", "2a", 0, 0.0815, 0], ["Cd", "2a", 0, 0.4142, 0.4996], ["Te", "2a", 0, 0.0777, 0.372], ["Te", "2a", 0, 0.4134, 0.8768]], "relaxed_in": "r²SCAN+rVV10", "starting_structure": "a calculated one from the Alexandria database"}, "values": {"host_band_gap_eV": 2.35, "stable_charges": [0], "transition_levels": []}, "ground_state": {"method": "r²SCAN+rVV10", "program": "our DFT code", "energy_above_hull_meV_per_atom": 3, "magnetic_order": "none"}, "notes_on_the_results": {"notes": ["VASP then ran HSE06 on one of the defect's structures and on the perfect cell, with the atoms held. Those are the states that were stable in r²SCAN or might become so, and the hybrid hasn't tested any other charge. The valence-band top is the perfect cell's highest level, moved by r²SCAN's step from its k-point to the true top, and the gap of 2.4 eV is HSE06's by our DFT code. These values leave out spin–orbit coupling, which narrows the ground state's gap by 0.22 eV.", "The defect is neutral at every Fermi level, with no level found in the gap. No positive state was found to be stable in the gap. No negative state was found to be stable in the gap.", "Counting from the valence-band top, the study from r²SCAN+rVV10's energies, in the same gap, has no level in the gap.", "At a charge of 0, it has 4 Te at 2.80 Å, where Cd had 4 Te at 2.83 Å.", "Another form of this crystal is 1 meV per atom lower, so this one may be unstable to a distortion that this supercell can't hold."], "on_the_method": {"known_error": "This sort of defect wasn't checked systematically, but donors' levels deeper than 0.1 eV were 0.3 eV from measured ones on average, and anion vacancies' 0.5 eV."}}, "run_times": {"this_property": ["Our DFT code, r²SCAN single point, 2 runs (8 atoms): 7 s (45 k-points) and 14 s (144 k-points) on 4 vCPUs (AMD EPYC).", "Our DFT code, r²SCAN single point with band energies, 2 runs (8 atoms, 45 k-points): 6 s (bands at 4 k-points) and 11 s (bands at 48 k-points) on 4 vCPUs (AMD EPYC).", "Our DFT code, HSE06 single point with band energies (8 atoms, 45 k-points, bands at 2 k-points): 65 s on 16 vCPUs (AMD EPYC).", "Our DFT code, r²SCAN single point with band energies (8 atoms, 72 k-points, bands at 4 k-points): 13 s on 4 vCPUs (AMD EPYC).", "Our DFT code, r²SCAN DFPT Γ-point phonons, permittivity and Born charges with their ground state (8 atoms, 54 k-points, further k-points of its own for the field's response): 58 s on 16 vCPUs (AMD EPYC).", "pydefect, finite-size charge corrections, 13 runs: 2 to 4 s each on 4 vCPUs (AMD EPYC), summing to 29 s.", "Its runs, timed or not, include those on the perfect crystal, and the semilocal search for the defect's structures."]}}